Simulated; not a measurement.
{"formula": "TlSbP2Se6", "space_group": "P2_1", "property": "point defect", "of": {"defect": "Se vacancy", "site": ["Se", "2a", 0.086, 0.7041, 0.2254]}, "method": {"name": "HSE06 supercell at one k-point, with the atoms held where r²SCAN+rVV10 left them after a search in PBEsol, and corrected for its size", "program": "VASP 6.6.1, with our DFT code for the band gap and the permittivities, and pydefect 0.10.1 for the correction", "known_error": "Seven anion vacancies' levels were 0.5 eV from measured ones on average."}, "notes": ["The remaining notes are on the crystal's structure and ground state.", "The gap in r²SCAN+rVV10 is typically 20 to 30% too narrow, by our tests."], "caution": "Some of these results are doubtful; see the notes after them.", "structure": {"cell": {"a": 6.867, "b": 7.917, "c": 9.946, "beta": 90.57}, "sites": [["Tl", "2a", 0.1873, 0, 0.0028], ["Sb", "2a", 0.3176, 0.7172, 0.4847], ["P", "2a", 0.1943, 0.2945, 0.3213], ["P", "2a", 0.3017, 0.5068, 0.1902], ["Se", "2a", 0.0768, 0.7011, 0.7634], ["Se", "2a", 0.086, 0.7041, 0.2254], ["Se", "2a", 0.1533, 0.4147, 0.5238], ["Se", "2a", 0.3394, 0.4115, 0.9924], ["Se", "2a", 0.4214, 0.0967, 0.3208], ["Se", "2a", 0.4315, 0.0873, 0.6967]], "relaxed_in": "r²SCAN+rVV10", "starting_structure": "a calculated one from the Materials Project"}, "values": {"host_band_gap_eV": 2.07, "stable_charges": [2, 0], "further_charges_may_be_stable": true, "transition_levels": [{"charges": "+2/0", "above_valence_band_eV": 0.27, "below_conduction_band_eV": 1.81}]}, "ground_state": {"method": "r²SCAN+rVV10", "program": "our DFT code", "energy_above_hull_meV_per_atom": 0, "magnetic_order": "none"}, "notes_on_the_results": {"notes": ["Charges from +4 to 0 were calculated, in a supercell of 60 atoms whose images lie 10.5 Å apart. There, at one mean-value k-point, away from Γ, VASP relaxed ten defect structures with PBEsol, and then, with r²SCAN+rVV10, the best at each charge that the defect held. A relaxation stops, often at its first step in the second functional, once it is predicted to gain under 4 meV more in the first or 8 meV in the second, and that gain is counted. One that runs out of steps may have up to 50 meV left. The size correction (after Kumagai and Oba) uses a static permittivity of 14 to 27 by axis. Of three sites it is on the one that is lowest at a charge of +2, by 0.19 and 0.43 eV in PBEsol. Its other charges were started only there, and on another site its levels may differ. Of the six sites that Se has, only three were calculated.", "VASP then ran HSE06 on three of the defect's structures and on the perfect cell, with the atoms held. Those are the states that were stable in r²SCAN or might become so, and the hybrid hasn't tested any other charge. The valence-band top is the perfect cell's highest level, moved by r²SCAN's step from its k-point to the true top, and the gap of 2.1 eV is HSE06's by our DFT code. These values leave out spin–orbit coupling, which narrows the ground state's gap by 0.08 eV.", "As the Fermi level rises through the gap, the defect's charge goes from +2 to 0. (+2/0) lies 0.27 eV above the valence-band top and 1.81 eV below the conduction-band bottom. It takes more than one electron at once, but there the charge +1 lies 0.04 eV higher, so near that a negative U isn't shown. No negative state was found to be stable in the gap.", "Counting from the valence-band top, the study from r²SCAN+rVV10's energies, in the same gap, has (+2/+1) at 0.22 eV; (+1/0) at 0.25 eV.", "At a charge of +2, its nearest P (at first 2.18 Å away) moves about 0.45 Å outwards. At a charge of 0, its nearest P (at first 2.18 Å away) moves about 0.4 Å inwards.", "No run was made at a negative charge, since the search stops where PBEsol shows no level of the defect's own for more electrons, so such a state isn't ruled out. That near the valence-band top, and at so high a charge, (+2/0) may not lie in the gap at all, given the error of the correction for the cell's size."]}, "run_times": {"this_property": ["Our DFT code, r²SCAN single point (20 atoms, 24 k-points): 30 s on 4 vCPUs (AMD EPYC).", "Our DFT code, r²SCAN single point (20 atoms, 72 k-points): 20 s on 16 vCPUs (AMD EPYC).", "Our DFT code, r²SCAN single point with band energies, 3 runs (20 atoms, 24 k-points): from 17 s (bands at 20 k-points) to 26 s (bands at 54 k-points) on 16 vCPUs (AMD EPYC), summing to 62 s.", "Our DFT code, r²SCAN single point with band energies (20 atoms, 36 k-points, bands at 4 k-points): 58 s on 4 vCPUs (Intel Xeon).", "Our DFT code, HSE06 single point with band energies (20 atoms, 24 k-points, bands at 4 k-points): 6.2 min on 32 vCPUs (Intel Xeon).", "Our DFT code, r²SCAN DFPT Γ-point phonons, permittivity and Born charges with their ground state (20 atoms, 36 k-points, further k-points of its own for the field's response): 3.2 min on 16 vCPUs (Intel Xeon).", "pydefect, finite-size charge corrections, 13 runs: 2 to 4 s each on 4 vCPUs (AMD EPYC), summing to 39 s.", "Its runs, timed or not, include those on the perfect crystal, and the semilocal search for the defect's structures."]}}